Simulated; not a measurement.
{"formula": "SrMg4Pd2", "space_group": "P4_2/mnm", "property": "optical response and colour of a metal", "method": {"name": "r²SCAN", "program": "dft", "known_error": "In our tests on 21 metals, its reflectance near 633 nm missed the measured one by 4 percentage points in the median, but by 19 to 28 in copper, TiN and AuAl₂, and in an earlier test by 38 in VN."}, "notes": ["The spectrum is that of independent particles, without local fields or spin–orbit coupling. The free electrons' damping isn't calculated, but taken as 0.1 eV. The transitions between bands are smeared by 0.1 eV, and their lifetimes, which would smooth peaks and dips, are left out.", "A reflectance is a flat surface's at normal incidence, and the colour is that of its mirror reflection in daylight. They and ε are means over polarisations. The film is free-standing and has that mean ε, and the sunlight is AM1.5G. The sphere is far smaller than the wavelength, and a value for a range is a mean over photon energy.", "The lowest plasmon is taken as the first energy at which ε₁ rises through zero with an ε₂ under 2, or under 5 if that zero is sharp. The strongest peak of energy loss can lie far higher. Over 8 eV ε₁ often grazes zero, so the plasmon can be many eV wide, and another zero could have counted. Its energy hasn't been tested against measurement."], "structure": {"cell": {"a": 8.321, "c": 4.426}, "sites": [["Sr", "2a", 0, 0, 0], ["Mg", "8i", 0.162, 0.5882, 0], ["Pd", "4f", 0.2716, 0.2716, 0]], "relaxed_in": "r²SCAN", "starting_structure": "a calculated one from the Alexandria database"}, "values": {"unscreened_plasma_energy_of_free_electrons_eV": 5.27, "least_unscreened_plasma_energy_over_polarisations_eV": 5.02, "polarisation_of_plasmon_and_onset": "along c", "lowest_plasmon_eV": 8.13, "interband_onset_eV": null, "reflectance_percent": {"450 nm": 60, "550 nm": 69, "633 nm": 72, "650 nm": 74}, "permittivity_at_633_nm": {"ε1": -12, "ε2": 10}, "interband_ε2": {"0.5 eV": 50, "0.75 eV": 47, "1 eV": 30, "1.25 eV": 27, "1.5 eV": 19, "2 eV": 9.9, "3 eV": 6.3, "5 eV": 2.4}, "plasmonic_quality_−ε1/ε2_at_633_nm": 1.1, "colour_CIELAB": {"L*": 87, "a*": -2, "b*": 7, "C*": 8}, "sunlight_absorbed_by_an_opaque_piece_percent": 27, "daylight_through_a_10_nm_film_percent": 36, "width_of_hyperbolic_range_eV": 0.0, "absorption_of_a_small_sphere_in_water_um2_per_um3": {"400 to 700 nm": 27, "700 to 1350 nm": 3.8}, "mean_interband_ε2_from_800_to_2500_nm": 35}, "ground_state": {"method": "r²SCAN", "program": "dft", "energy_above_hull_meV_per_atom": 5, "magnetic_order": "none"}, "notes_on_the_results": {"notes": ["The free electrons' plasma energy is 5.27 eV (5.0 across c and 5.7 along c). The plasmon is given for light polarised along c, where the crystal conducts best. With the transitions between bands, the lowest plasmon lies at 8.13 eV, where that polarisation's ε₁ rises through zero and ε₂, with the free electrons' part, is 1.1.", "For light polarised along c, the ε₂ of the transitions between bands is already over 1 at 0.3 eV, the lowest energy that is looked at, so no onset is given. A clear window, in which it stays under 1 just above the plasmon, is looked for only where the plasmon lies under 5 eV.", "At 633 nm, by axis, ε is −10 + 12i across c and −15 + 6.2i along c. Depending on the polarisation, it reflects 66% across c and 83% along c, a contrast of 17 points.", "Between 0.5 and 5 eV, a small sphere of it in water absorbs with its most prominent peak at 4.92 eV, where its cross-section for each volume is 180 μm² per μm³ and ε is −2.6 + 2.3i for the polarisation that absorbs most. The sphere's plasmon needs ε₁ near −3.5 and a small ε₂."]}, "run_times": {"this_property": ["r²SCAN single point with independent-particle optics (14 atoms, 192 k-points, 96-point k-mesh for the optics, 206 bands, k·p interpolation between the k-points): 2.8 min on 4 vCPUs (AMD EPYC)."]}}